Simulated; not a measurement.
{"formula": "BaNbF7", "space_group": "Pa-3", "property": "refractive index and optical absorption", "method": {"name": "r²SCAN by independent particles, moved to HSE06's gap, without excitons, local fields, phonons or spin–orbit coupling", "program": "dft", "known_error": "In our tests on 54 crystals with direct gaps over 1.2 eV, it missed the refractive index measured below the gap by 3% on average, while Abbe numbers were about a quarter too high, and absorption near the edge was often only half the measured."}, "notes": ["The onsets share the error of HSE06's gap. We have no test on such crystals, and in our tests on other compounds of early transition metals HSE06 was usually wider than the measured gap, mostly an edge of absorption, by 0.4 to 1.0 eV.", "Coordinates of k are in the reciprocal axes of the conventional cell.", "The remaining notes are on the crystal's structure and ground state.", "The gap of a halide in r²SCAN is typically 25 to 35% too narrow, by our tests."], "values": {"refractive_index_at_long_wavelengths": 1.62, "electronic_permittivity": 2.64, "refractive_index_at_589_nm": 1.64, "abbe_number": 65, "onset_of_direct_absorption_at_1_per_μm_eV": 7.15, "onset_above_band_gap_eV": 0.0, "onset_of_direct_absorption_at_10_per_μm_eV": 7.21, "direct_absorption_at_589_nm_per_μm": 0, "efficiency_of_an_ideal_solar_cell_0.5_μm_thick_by_direct_absorption_percent": 0.0}, "structure": {"cell": {"a": 9.902}, "sites": [["Ba", "4a", 0, 0, 0], ["Ba", "4b", 0.5, 0.5, 0.5], ["Nb", "8c", 0.2231, 0.2231, 0.2231], ["F", "8c", 0.3352, 0.3352, 0.3352], ["F", "24d", 0.0522, 0.117, 0.2555], ["F", "24d", 0.1001, 0.1355, 0.7738]], "relaxed_in": "r²SCAN", "starting_structure": "a guess, made by putting other elements into another crystal's structure, and relaxing or resizing it with learned potentials"}, "ground_state": {"method": "r²SCAN", "program": "dft", "energy_above_hull_meV_per_atom": 0, "magnetic_order": "none"}, "notes_on_the_results": {"notes": ["Every transition is moved up by 1.52 eV, which makes the least direct gap 7.15 eV, as in HSE06. That is also its band gap.", "The transition across r²SCAN's least direct gap, at a point near k = (0.39, 0, 0), is allowed: its Kane energy 2|p|²/m is 3.25 eV, as a mean over polarisations. Several states lie at each end, and the Kane energy is summed over those at one end.", "Up to 14 eV, the mean ε₂, smoothed by 0.1 eV, has peaks of 0.95 at 7.6 eV, 2.7 at 8.6 eV, 4.0 at 11.4 eV and 3.1 at 12.8 eV."]}, "run_times": {"this_property": ["HSE06 single point with band energies (72 atoms, 2×2×2 k-mesh, bands at 3 k-points): 27 s on 32 vCPUs (AMD EPYC).", "r²SCAN single point with independent-particle optics (72 atoms, 3×3×3 k-mesh, 591 bands, k·p interpolation between the k-points): 33 s on 16 vCPUs (AMD EPYC).", "r²SCAN single point with independent-particle optics (72 atoms, 3×3×3 k-mesh, 1 k-point for the optics, 224 empty bands): 25 s on 16 vCPUs (AMD EPYC).", "Together these used 30 vCPU-minutes."]}}